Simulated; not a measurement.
{"molecule": "TaCl4(NMe2)", "what": "The cross section and rate for the ionisation of tetrachloro(dimethylamido)tantalum by electrons, with its polarisability, in the gas", "formula": "C2H6Cl4NTa", "ligands": {"NMe2": "dimethylamido"}, "about": "Each species is calculated as one molecule in vacuum, in its lowest form found. Molecules are chosen to fill series, and some have never been made.", "series": ["The ions of TaCl4X, in the gas", "The ions of TaClₙ(NMe2), in the gas", "The ions of TaCl₅₋ₙ(NMe2)ₙ, in the gas"], "method": {"structure": "The lowest form found of the neutral, a singlet, from starts that the learned potential OrbMol-v2 proposed. It was relaxed in ωB97X-D3(BJ), in PySCF.", "cross_section": "The binary-encounter-Bethe (BEB) model of Kim and Rudd (Phys. Rev. A 50, 3954), a formula with no fitted constant, on the binding and kinetic energies of Hartree–Fock orbitals from PySCF 2.15.1. Those are in def2-TZVP. The level with the largest share (96%) of the orbital that ωB97X-D3(BJ)'s ion lacks is moved to ωB97M-V's vertical ionisation energy, as is any that lies above that, and the others keep Hartree–Fock's energies, which are often too deep. The rates depend strongly on those levels, so they're rougher than the peak. It's the total over all the ions that a collision gives, but leaves out excitation followed by autoionisation. Orbitals of like energies are listed together. Atoms beyond Ne have that basis uncontracted, and SBKJC core potentials, after Huo and Kim (Chem. Phys. Lett. 319, 576). Ionisation from those cores is left out.", "on_G₀W₀'s_levels": "The same sum, on ωB97X-D3(BJ)'s orbitals in that basis, with their binding energies from PySCF's G₀W₀ (density-fitted, by analytic continuation), and with no level moved. Each estimates a band of the photoelectron spectrum, without spin–orbit coupling, though beyond about 20 eV a real band often breaks up into satellites. Levels that DFT puts deeper than 40 eV only keep DFT's energies, and are marked so. A level's make-up is Löwdin's, in the free atoms' orbitals.", "dipole_and_polarisability": "ωB97M-V without its VV10 term, in PySCF, with all electrons in x2c-TZVPPall and diffuse functions. The polarisability is the electronic part alone, from the dipole in small static fields."}, "checks_against_measurements": ["On 1 measured peak cross section of a transition metal's compound, BEB on Hartree–Fock's levels is off by 0.30 Å² (2.0%), but that is too few to judge. BEB on G₀W₀'s levels is off by 9.7%.", "The rates, and the cross sections away from the peak, aren't checked.", "On 23 measured first photoelectron bands of transition metals' compounds (mostly closed shells), G₀W₀ is off by a mean of 0.25 eV (2.6%) and at most 0.7 eV, which passes the limit of 5% that was set beforehand. Their deeper levels aren't checked.", "On 16 measured polarisabilities (of hydrides, halides, three metallocenes and OsO4), ωB97M-V is off by a mean of 0.31 Å³ (3.6%), which passes the limit of 6% that was set beforehand, as do its trends. It had no case like this one, so this counts as unchecked."], "vertical_ionisation_energy_eV": {"ωB97M-V": 9.75, "PBE0-D3(BJ)": 9.5, "r²SCAN-D4": 9.3, "B2GP-PLYP-D3(BJ)": 9.76}, "Hartree–Fock_orbitals_[binding_eV,kinetic_eV,electrons]": [[11.1, 37.6, 2, "moved to the ionisation energy"], [11.5, 26.0, 2], [12.2, 24.8, 6], [13.0, 24.2, 2], [13.3, 24.8, 4], [14.1, 23.2, 2], [14.5, 25.5, 4], [15.0, 30.8, 2], [15.2, 26.9, 2], [15.4, 32.4, 2], [15.7, 24.4, 2], [16.0, 27.6, 2], [17.9, 34.7, 2], [18.3, 26.8, 2], [18.8, 31.5, 2], [24.0, 40.9, 2], [27.3, 37.2, 2], [29.2, 15.9, 6], [30.0, 14.5, 2], [33.8, 48.4, 2], [53.0, 46.5, 6], [92.1, 36.2, 2], [307.4, 436.0, 4], [424.9, 601.9, 2]], "BEB_cross_section_Å²": {"10 eV": 0.0303, "12 eV": 0.339, "15 eV": 2.33, "20 eV": 7.66, "30 eV": 15.2, "50 eV": 21.5, "70 eV": 22.8, "100 eV": 22.2, "200 eV": 17.5, "500 eV": 10.2, "1000 eV": 6.19}, "its_peak": {"eV": 74, "Å²": 22.8}, "BEB_rate_coefficient_for_Maxwellian_electrons_m³_per_s": {"kT = 2 eV": {"value": 3.6e-16, "with_the_methods'_highest_and_lowest_ionisation_energies": [3.6e-16, 4e-16]}, "kT = 3 eV": {"value": 3.5e-15, "with_the_methods'_highest_and_lowest_ionisation_energies": [3.5e-15, 3.7e-15]}, "kT = 5 eV": {"value": 2.6e-14, "with_the_methods'_highest_and_lowest_ionisation_energies": [2.6e-14, 2.7e-14]}, "kT = 10 eV": {"value": 1.5e-13, "with_the_methods'_highest_and_lowest_ionisation_energies": [1.5e-13, 1.5e-13]}}, "on_G₀W₀'s_levels": {"G₀W₀_levels_[binding_eV,kinetic_eV,electrons,make-up]": [[10.1, 38.4, 2, "46% N 2p, 33% Cl 3p"], [10.6, 26.4, 2, "100% Cl 3p"], [11.3, 25.1, 6, "98% Cl 3p"], [12.0, 24.8, 2, "88% Cl 3p"], [12.2, 25.5, 4, "81% Cl 3p"], [12.9, 23.7, 2, "82% Cl 3p"], [13.2, 27.0, 4, "64% Cl 3p"], [13.7, 28.2, 4, "55% Cl 3p, 21% Ta 5d"], [14.2, 24.9, 2, "75% Cl 3p"], [14.5, 32.6, 2, "53% C 2p, 33% H 1s"], [15.1, 28.2, 2, "59% C 2p, 36% H 1s"], [16.5, 35.7, 2, "43% C 2p, 30% N 2p"], [16.7, 27.3, 2, "48% C 2p, 22% N 2p"], [17.1, 31.6, 2, "42% C 2p, 27% N 2p"], [21.3, 42.0, 2, "31% H 1s, 25% C 2s"], [24.1, 38.4, 2, "47% C 2s, 29% H 1s"], [24.3, 16.0, 6, "92% Cl 3s"], [25.1, 14.6, 2, "81% Cl 3s"], [28.7, 49.0, 2, "45% N 2s, 24% C 2s"], [47.7, 46.4, 6, "97% Ta 5p", "DFT's"], [82.2, 36.6, 2, "97% Ta 5s", "DFT's"], [281.3, 435.5, 4, "99% C 1s", "DFT's"], [393.8, 601.4, 2, "100% N 1s", "DFT's"]], "BEB_cross_section_Å²": {"12 eV": 0.653, "15 eV": 3.9, "20 eV": 10.3, "30 eV": 18.8, "50 eV": 25.4, "70 eV": 26.5, "100 eV": 25.5, "200 eV": 19.8, "500 eV": 11.5, "1000 eV": 6.89}, "its_peak": {"eV": 70, "Å²": 26.5}, "BEB_rate_coefficient_for_Maxwellian_electrons_m³_per_s": {"kT = 2 eV": 5.5e-16, "kT = 3 eV": 5.1e-15, "kT = 5 eV": 3.5e-14, "kT = 10 eV": 1.9e-13}, "agreement": "Its first level, at 10.09 eV, is 3% above ωB97M-V's vertical ionisation energy. Its peak is 16% above that on Hartree–Fock's levels, and its rate at kT = 3 eV is 46% above theirs."}, "in_ωB97M-V": {"dipole_moment_D": 4.49, "mean_polarisability_Å³": 20.3}, "atoms_in_ωB97X-D3(BJ)_Å": "Ta 0.000 0.000 0.000; Cl -0.349 1.553 1.673; Cl -1.164 -1.645 -1.128; Cl 0.430 -1.560 1.688; Cl -0.911 1.530 -1.515; C 2.926 0.318 0.244; N 1.785 0.104 -0.642; C 2.117 -0.038 -2.057; H 2.589 0.501 1.272; H 3.505 1.191 -0.098; H 3.572 -0.576 0.244; H 2.547 0.903 -2.438; H 1.219 -0.271 -2.644; H 2.845 -0.855 -2.189", "run_times": ["ωB97X-D3(BJ) relaxations of a neutral species, with its vibrations, and its single points in four functionals and with spin–orbit coupling, and its ions at that structure, its Hartree–Fock orbitals and its dipole in small fields, in PySCF (14 atoms): 1,441 s on 8 vCPUs (AMD EPYC).", "ωB97X-D3(BJ) single points of a neutral and its cation, with the neutral's Hartree–Fock orbitals and G0W0 levels, in PySCF (14 atoms): 270 s on 8 vCPUs (AMD EPYC)."]}